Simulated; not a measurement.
{"property": "core-level binding energies and their shifts (XPS)", "surface": "amorphous HfO₂ with 6.7 OH per nm²", "species": "What this step leaves on the surface.", "step": "First ligand exchange, on amorphous HfO₂ with 6.7 OH per nm²: AlEt₃ monomer binds at O–H and loses Et as C₂H₆", "equation": "O–H* + AlEt₃ → O–AlEt₂* + C₂H₆", "notation": "A star marks what is bound to the surface. Et is ethyl. AlEt₃ arrives as a monomer. Such compounds can form dimers or chains, and the energies leave out what it takes to part those.", "molecules": ["AlEt₃, triethylaluminium", "C₂H₆, ethane"], "structure_from": "r²SCAN+rVV10 in our DFT code relaxed it, after a search with a learned potential. In that functional the step's energy is -3.54 eV, where a negative one is downhill. That doesn't show that the step occurs, and the product may have lower forms.", "series": ["Core levels after a step on several surfaces: AlEt₃ monomer binds at X–H and loses Et as C₂H₆, changing the surface", "Core levels after a step on amorphous HfO₂ with 6.7 OH per nm²: AlL₃ binds at O–H and loses L as HL, changing the ligand L", "Core levels after a step on amorphous HfO₂ with 6.7 OH per nm²: AlEt₃ monomer loses one Et after another, the first as it arrives from the gas, changing the number of ligands already lost"], "slab": "The slab was cut from a glass that the learned potential PET-MAD-S 1.6 quenched from the melt, and that r²SCAN+rVV10 relaxed to zero stress. Its lower part is held, and carries three split water molecules. That potential placed the water, and annealed the slab, and r²SCAN+rVV10 then chose among several forms. Here its cell has 63 O, 28 Hf, 23 H, Al and 4 C in all, on 1.19 nm², which makes 0.84 of the added species per nm². This is one patch of 1.2 nm² of one glass, whose sites differ from each other and from other patches'.", "definition": "A binding energy is the energy that takes one electron out of that atom's core shell, with the other electrons relaxed and the nuclei held, as in the main line of an X-ray photoelectron spectrum (XPS). It counts from the clean face's vacuum level, with the substrate's own lines held where they are on the clean face, as spectra are aligned in practice. A measured spectrum counts from the sample's Fermi level, and so lies several eV lower, so it's the distances between the lines here, the substrate's included, that compare with one. A shift is this line less the other, so that a positive one is a higher binding energy. Its initial-state part is the change in the depth of the shell's Kohn–Sham level without a hole, and its final-state part is the rest, which is negative where the hole is better screened. Satellites, multiplets and vibrations are left out.", "method": "Plane-wave PAW DFT in VASP 6.6.1, in r²SCAN, HSE06 and PBEsol, all on that one structure, with a cutoff of 450 eV, real-space projectors, Gaussian smearing of 0.05 eV, the Γ point, and the Coulomb kernel cut off across the vacuum. The PAW files are O, Hf_sv_GW, H, Al_GW and C. Each energy is the difference of two self-consistent total energies, with and without the hole (ΔSCF). The hole is spherical and has no spin, and the rest of the core is frozen. The runs have no spin. The electron leaves the slab. Our own classical correction turns the thin slab, with a hole in every cell, into a thick solid with one hole. It treats the hole as a charge in a layered dielectric (after Komsa and Pasquarello, Phys. Rev. Lett. 110, 095505, 2013), whose permittivity is the slab's own answer to a field in r²SCAN. With a hole the bands' fillings are held, with few or no empty bands, so VASP's warnings of too few bands and of their order are expected. The energy is minimised until a step gains under 3 meV, or for at most 16 steps (twice, if those still gain over 30), in PBEsol from the ground state's orbitals, and then in each other functional from the last one's. That aims at the state which grows out of the ground state, though where the hole pulls an empty level down, electrons can drift into it. Charges are Bader's, from critic2, and count the hole's own. They're only a rough guide to a shift, since a hole makes its atom's basin swell, and the border between two atoms of one element moves easily. So a species' gain of Bader electrons overstates what the hole draws from the slab, most of all where its atom is bonded to the surface. A bond here is a distance within about 0.4 Å of the sum of two covalent radii. For H that is 0.3 Å, so a line's fragment may be named without an H that bridges to the surface.", "scale": "The calculation gives only differences, so each functional is made to match one measured line of each element, which no shift depends on: Al 2p3/2 at 72.7 eV from the Fermi level in aluminium (as given by Preobrajenski et al., 2021), with HSE06 made to match r²SCAN on AlCl3 gas instead; C 1s at 290.84 eV in CH4 gas (as given by Wang and Chong, 2025); O 1s at 539.9 eV in H2O gas (as given by Ozaki et al., 2016); Hf 4f7/2 at 14.2 eV from the Fermi level in hafnium (as given by the X-Ray Data Booklet), with HSE06 made to match r²SCAN on HfCl4 gas instead. ", "known_errors": "Our lab check was on OH, water and small molecules on oxides, half of them on TiO₂. r²SCAN missed 14 measured shifts between two lines of one element in one sample by 0.30 eV on average, or 11% of their mean size (HSE06 by 0.31 eV and PBEsol by 0.29 eV), and by 1.1 at most, and had the right sign in 14 of the 14 of 0.2 eV or more. It missed 4 distances between lines of unlike elements by 0.34 eV on average, or 0.16% (HSE06 by 0.26 eV and PBEsol by 0.53 eV), and by 0.5 at most. That met our own marks. It had no case like this one, with such a species on this sort of substrate, so these values' errors may be larger. The scale of Al and Hf is set in a metallic crystal, and carries over to other materials less well. On such scales r²SCAN's binding energies of gases were off from measurements by -0.1 to +0.1 eV for Sn, -1.2 to -0.3 eV for Ti, -1.1 to -0.3 eV for Cr, +0.3 to +0.4 eV for Fe and +0.2 to +0.9 eV for Co (at most 0.3%), and no other element was tested. A distance between such a line and another element's has that error too, and shifts between like compounds should be surer. On the molecules by which we chose the PAW files, r²SCAN's shifts differed on average from those of all-electron PySCF, whose whole core relaxes, by 0.15 eV for Al (6%; 6 molecules; 0.09 eV in the final-state part alone), 0.05 eV for C (1%; 10 molecules; 0.03 eV in the final-state part alone), 0.03 eV for O (2%; 8 molecules; 0.05 eV in the final-state part alone) and 0.04 eV for Hf (2%; 3 molecules; 0.25 eV in the final-state part alone). In tests on a few insulators and semiconductors, a line moved by 0.03 eV on average and 0.16 at most with the holes twice as far apart, at the same coverage (21 holes, in PBEsol); by 0.03 eV on average and 0.10 at most with a thicker slab (9 holes, in PBEsol); by 0.01 eV on average and 0.08 at most with a finer k-mesh (15 holes, in PBEsol); by 0.03 eV on average and 0.13 at most with a cutoff of 600 eV and exact projectors (9 holes, in r²SCAN). Between our thin slabs of one compound, the distance of the substrate's own lines from each other varies by up to about 0.4 eV (0.7 in SrTiO₃). No shift of a surface species from a free molecule was checked against measurements, and such a one also has the error of the face's vacuum level. The lines are for this coverage, and include the field of the species in the other cells. In three PBEsol tests outside metals, a quarter of the coverage moved a line by 0.14 to 0.37 eV, or 14 to 27% of the species' change to the vacuum level. A line also depends on its structure: bonds 0.02 Å shorter moved one molecule's Hf 4f by 0.22 eV.", "substrate": {"about": "Its own lines are of a hole on one atom near the clean slab's middle, which is only 6 Å under its outermost atoms, moved by their initial-state shifts to the mean of that element's atoms there.", "binding_energy_eV": {"Hf 4f7/2": {"r²SCAN": 20.53, "HSE06": 20.5, "PBEsol": 20.19}, "O 1s": {"r²SCAN": 534.35, "HSE06": 534.35, "PBEsol": 534.51}}, "standard_deviation_of_those_atoms'_levels_in_r²SCAN_eV": {"Hf": 0.2, "O": 0.3}, "electronic_permittivity_in_the_slab's_middle_in_r²SCAN": 4.4, "change_of_the_vacuum_level_from_the_clean_face's_in_r²SCAN_eV": 0.61}, "lines": [{"line": "Al 2p3/2", "atom": "Al1", "which_is": "Al in C4H10Al, bonded to 2 C, and to 2 O of the surface", "atoms_like_it_with_itself": 1, "bond_lengths_ang": {"C": [1.96, 1.99], "surface O": [1.82, 1.85]}, "height_over_the_clean_face's_outermost_heavy_atom_ang": 0.3, "binding_energy_eV": {"r²SCAN": 77.03, "HSE06": 76.99, "PBEsol": 76.91}, "shifts": [{"from": "free AlEt3's Al bonded to 3 C", "eV": {"r²SCAN": -1.87, "HSE06": -1.89, "PBEsol": -1.97}, "initial-state_part_in_r²SCAN_eV": -0.88, "final-state_part_in_r²SCAN_eV": -0.99}], "in_r²SCAN": {"bader_charge_without_and_with_the_hole_e": [2.36, 2.55], "species'_gain_of_bader_electrons_with_the_hole": 0.24, "correction_for_the_hole's_images_already_included_eV": 2.97}}, {"line": "C 1s", "atom": "C2", "which_is": "C in C4H10Al, bonded to 2 H, C and Al", "atoms_like_it_with_itself": 2, "bond_lengths_ang": {"H": [1.1, 1.1], "C": [1.54], "Al": [1.96]}, "height_over_the_clean_face's_outermost_heavy_atom_ang": 2.0, "binding_energy_eV": {"r²SCAN": 287.54, "HSE06": 287.61, "PBEsol": 287.64}, "shifts": [{"from": "free AlEt3's C bonded to 2 H, C and Al", "eV": {"r²SCAN": -1.82, "HSE06": -1.79, "PBEsol": -1.84}, "initial-state_part_in_r²SCAN_eV": -1.12, "final-state_part_in_r²SCAN_eV": -0.7}], "in_r²SCAN": {"bader_charge_without_and_with_the_hole_e": [-0.64, -1.28], "species'_gain_of_bader_electrons_with_the_hole": 0.08, "range_of_the_like_atoms'_initial-state_shifts_from_this_one_eV": [0.0, 0.32], "correction_for_the_hole's_images_already_included_eV": 3.24}}, {"line": "C 1s", "atom": "C3", "which_is": "C in C4H10Al, bonded to 3 H and C", "atoms_like_it_with_itself": 2, "bond_lengths_ang": {"H": [1.09, 1.09, 1.1], "C": [1.54]}, "height_over_the_clean_face's_outermost_heavy_atom_ang": 2.1, "binding_energy_eV": {"r²SCAN": 288.87, "HSE06": 288.91, "PBEsol": 288.86}, "shifts": [{"from": "free AlEt3's C bonded to 3 H and C", "eV": {"r²SCAN": -1.47, "HSE06": -1.44, "PBEsol": -1.51}, "initial-state_part_in_r²SCAN_eV": -0.68, "final-state_part_in_r²SCAN_eV": -0.79}], "in_r²SCAN": {"bader_charge_without_and_with_the_hole_e": [0.0, -1.06], "species'_gain_of_bader_electrons_with_the_hole": 0.06, "range_of_the_like_atoms'_initial-state_shifts_from_this_one_eV": [0.0, 0.31], "correction_for_the_hole's_images_already_included_eV": 3.26}}, {"line": "O 1s", "atom": "O4", "which_is": "surface O bonded to H and Hf, and to Al of the species", "atoms_like_it_with_itself": 1, "bond_lengths_ang": {"H": [0.99], "Hf": [2.14], "species Al": [1.85]}, "hydrogen_bonds": ["donated to O, 1.83 Å from the H"], "height_over_the_clean_face's_outermost_heavy_atom_ang": -0.1, "binding_energy_eV": {"r²SCAN": 536.11, "HSE06": 536.1, "PBEsol": 536.08}, "shifts": [{"from": "the substrate's own line", "eV": {"r²SCAN": 1.76, "HSE06": 1.75, "PBEsol": 1.57}, "initial-state_part_in_r²SCAN_eV": 0.5, "final-state_part_in_r²SCAN_eV": 1.26}], "in_r²SCAN": {"bader_charge_without_and_with_the_hole_e": [-1.44, null], "correction_for_the_hole's_images_already_included_eV": 2.84}}, {"line": "O 1s", "atom": "O5", "which_is": "surface O bonded to 2 Hf, and to Al of the species", "atoms_like_it_with_itself": 1, "bond_lengths_ang": {"Hf": [2.04, 2.14], "species Al": [1.82]}, "height_over_the_clean_face's_outermost_heavy_atom_ang": -1.0, "binding_energy_eV": {"r²SCAN": 534.78, "HSE06": 534.76, "PBEsol": 534.85}, "shifts": [{"from": "the substrate's own line", "eV": {"r²SCAN": 0.43, "HSE06": 0.41, "PBEsol": 0.34}, "initial-state_part_in_r²SCAN_eV": 0.01, "final-state_part_in_r²SCAN_eV": 0.42}], "in_r²SCAN": {"bader_charge_without_and_with_the_hole_e": [-1.43, -0.84], "correction_for_the_hole's_images_already_included_eV": 2.72}}], "agreement_of_the_functionals": {"shifts_whose_sign_they_agree_on": 5, "shifts_whose_sign_they_disagree_on": 0, "their_mean_span": "0.10 eV, or 7% of the shifts' mean size"}, "clean_face's_top_atoms'_binding_energies_in_r²SCAN_eV": ["O bonded to H and 2 Hf, 2.6 Å deep: 535.39", "O bonded to H and 2 Hf, 1.3 Å deep: 536.52", "O bonded to H and Hf, 1.5 Å deep: 535.20", "O bonded to 3 Hf, 3.4 Å deep: 534.43", "O bonded to 4 Hf, 3.5 Å deep: 533.94", "O bonded to 4 Hf, 3.2 Å deep: 534.44"], "structure": {"about": "In Å, with z along the outward normal. The atoms with lines are numbered, and the rest of the species and the slab's nearest atoms follow.", "cell_ang": [[11.045, 0.0, 0.0], [-0.301, 10.819, 0.0], [0.0, 0.0, 26.0]], "atoms": ["Al1 0.00 0.00 0.00", "C2 -0.54 -0.80 1.71", "C3 -0.14 -2.28 1.77", "O4 -0.84 1.60 -0.40", "O5 -0.99 -0.78 -1.32", "C 2.61 -1.05 -1.10", "C 1.94 0.14 -0.40", "H 3.70 -0.94 -1.21", "H 2.46 -1.99 -0.55", "H 2.20 -1.18 -2.10", "H 2.13 1.04 -1.00", "H 2.46 0.32 0.55", "H -0.58 -2.85 0.95", "H 0.95 -2.41 1.69", "H -0.45 -2.77 2.70", "H -0.09 -0.27 2.56", "H -1.62 -0.71 1.85", "H -0.28 2.38 -0.62", "Hf -1.23 -2.27 -2.69", "Hf -1.95 0.96 -2.11", "O 0.39 -1.81 -3.74", "O 2.69 -1.96 -4.56", "O -2.26 -0.79 -3.64", "H -2.99 3.21 -0.79", "O -0.34 1.77 -3.07", "O 0.76 3.57 -1.54", "O -3.11 2.73 -1.62", "Hf 1.74 -3.53 -3.64", "O -3.75 -0.14 -1.59", "O 2.13 1.03 -3.98", "H 1.40 4.05 -0.99", "O 0.35 -3.73 -2.07", "Hf 1.32 2.98 -3.41", "H -4.43 0.40 -1.15", "H 0.15 -4.59 -1.70", "O 3.35 3.15 -3.16", "Hf 1.32 -0.55 -5.20", "O 3.75 -3.98 -3.40", "H -0.41 1.34 -4.01", "O -5.39 1.36 -2.96", "O -2.73 -3.75 -2.07"]}, "run_times": ["the ground state of a slab in VASP, in PBEsol and then r²SCAN and then HSE06, with its answer to a field (119 atoms): 2,520 s on 16 vCPUs (AMD EPYC).", "a core hole of a slab in VASP, in PBEsol and then r²SCAN and then HSE06, 5 runs (119 atoms): 1,323 to 2,066 s each on 16 vCPUs (AMD EPYC, Intel Xeon)."]}